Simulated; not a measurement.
{"material": "SrHg2Sn2", "space_group": "C2/m (12)", "method": "Plane-wave PAW DFT in our DFT code, on a perfect, fully ordered crystal, which may really be disordered, or stable only at another pressure or temperature. The main method, r²SCAN, relaxed it at 0 K within its space group, and searched its primitive cell for a lower electronic or magnetic state. Its Fermi surface is in r²SCAN, PBEsol, LAK (the meta-GGA of Lebeda, Aschebrock and Kümmel), HSE06 and r²SCAN with spin–orbit coupling, all from that structure and any moments, with no further search. Spin–orbit coupling is left out unless it's named. The interpolated bands were cut into sheets at a row of energies, for a thermal mean at 295 K, and Chambers's formula was summed over the electrons' semiclassical orbits on them, without magnetic breakdown. Except in any section on phonons, the scattering isn't calculated. Every state is assumed to have either the same mean free path λ or the same relaxation time, whose size then cancels from the weak-field Hall coefficient. In r²SCAN, PBEsol, LAK and HSE06 the sheets are the program's coarser ones, since the run with the usual ones failed. The Hall tensors for assumed scattering in r²SCAN, PBEsol, LAK and HSE06, at 295 K, and any bands' parts of them, come instead from further runs, in which our own code summed the weak-field limit of Chambers's formula over the sheets' triangles, with no orbits. Those sheets were cut at the usual accuracy, though in r²SCAN, PBEsol, LAK and HSE06 without the program's optional refinement.", "definitions": "The Hall tensor R is that of E = (R B) × J, and is negative for electrons. Its mean is a third of its trace. The Hall density is 1/|eR|, from that mean, and counts the carriers only for a single round pocket. ρλ is the resistivity times an equal path, and its mean is that of the mean conductivity. The Hall mobility is the size of the mean R over the mean resistivity, so in an anisotropic metal it mixes directions. It's left out where the anisotropy is extreme, or puts it above the mobility for every choice of axes. The ballistic conductance is per area of the named plane. x lies along a, y in the plane of a and b, and z at right angles to both.", "tests": "Our tests, as shares of a Hall tensor's largest component (or of 0.5e-10 m³/C, if that is more), for assumed scattering: in the main method, finer meshes and sheets moved about 4,000 metals' tensors at 0 K by a median 0.3%, about one in 100 by over 10%, and the worst by 56%. Our own sum over the triangles stands in for the orbits where the usual sheets failed, where ρλ differs over tenfold between directions, or where the tensors at 0 and 295 K lie very far apart. In PBEsol, VASP with BoltzTraP2 repeated 131 cells of up to 8 atoms within a median 2.5% for equal paths and 5% for equal times, though a tenth were over about 20% off, and the worst 73%. The finer settings moved the mean transverse magnetoresistance at 100 T nm by a median 0.3% of itself and up to 20%, where it's over 0.001%. HSE06's k-mesh is twice as coarse as the others', and neither it nor the phonons' meshes were tested.", "lab_check": "Our Hall coefficients missed their lab check, which was fixed beforehand for equal paths. In 15 nonmagnetic compounds at room temperature, two of them silicides and none an aluminide, the main method's differed from the measured ones by a median 59%, with one sign wrong, and 5 of 14 elements' signs were wrong too. For equal times the compounds' differed by 57%, with no sign wrong. With the phonons' own scattering they differed by 39%, with no sign wrong, in the 14 that gave a value. Most of the measurements are of films or were read off figures, and three doubtful ones were left out. Other studies of three of our worst misses, which we looked for only afterwards, differ from those used by up to tenfold and lie nearer to ours, so these figures may overstate our errors up to twofold.", "doubts": ["Some of these results are doubtful; see the notes after them."], "with_the_phonons'_scattering": "Its phonons weren't calculated, so its stability is unchecked too.", "Hall_coefficient_at_295_K_for_assumed_scattering_1e-10_m3_C": {"r²SCAN": {"equal_mean_free_paths": {"xx": 7.38, "xz": 5.69, "yy": -17.7, "zx": 6.84, "zz": 2.31, "mean": -2.66}, "equal_relaxation_times": {"xx": 8.58, "xz": 5.96, "yy": -16.6, "zx": 9.04, "zz": -1.51, "mean": -3.16}}, "PBEsol": {"equal_mean_free_paths": {"xx": 1.62, "xz": 2.82, "yy": -15.7, "zx": 3.4, "zz": -1.47, "mean": -5.2}, "equal_relaxation_times": {"xx": 1.68, "xz": 3.72, "yy": -18.3, "zx": 5.77, "zz": -4.63, "mean": -7.09}}, "LAK": {"equal_mean_free_paths": {"xx": 9.76, "xz": 7.21, "yy": -19.7, "zx": 8.6, "zz": 3.89, "mean": -2.03}, "equal_relaxation_times": {"xx": 12.9, "xz": 8.54, "yy": -16.3, "zx": 12.6, "zz": 1.25, "mean": -0.72}}, "HSE06": {"equal_mean_free_paths": {"xx": 9.93, "xz": 7.25, "yy": -18.8, "zx": 8.29, "zz": 4.67, "mean": -1.42}, "equal_relaxation_times": {"xx": 12.5, "xz": 8.17, "yy": -16.4, "zx": 11.6, "zz": 0.751, "mean": -1.03}}, "r²SCAN with spin–orbit coupling": {"equal_mean_free_paths": {"xx": 5.93, "xz": 6.29, "yy": -19.3, "zx": 7.43, "zz": 0.299, "mean": -4.35}, "equal_relaxation_times": {"xx": 4.18, "xz": 4.83, "yy": -24.2, "zx": 8.12, "zz": -7.43, "mean": -9.16}}}, "its_mean_for_equal_paths": {"sign": "All 5 methods with a value have it negative, though they share that assumption.", "range_across_methods_1e-10_m3_C": 3.78, "as_percent_of_their_mean_size": 120.0}, "from_that_mean": {"r²SCAN": {"sign": "as of electrons", "Hall_density_1e22_per_cm3": 2.35, "Hall_density_per_atom": 0.665, "Hall_mobility_for_each_nm_of_path_cm2_V_s": 0.639}, "PBEsol": {"sign": "as of electrons", "Hall_density_1e22_per_cm3": 1.2, "Hall_density_per_atom": 0.34, "Hall_mobility_for_each_nm_of_path_cm2_V_s": 1.36}, "LAK": {"sign": "as of electrons", "Hall_density_1e22_per_cm3": 3.08, "Hall_density_per_atom": 0.872, "Hall_mobility_for_each_nm_of_path_cm2_V_s": 0.461}, "r²SCAN with spin–orbit coupling": {"sign": "as of electrons", "Hall_density_1e22_per_cm3": 1.44, "Hall_density_per_atom": 0.407, "Hall_mobility_for_each_nm_of_path_cm2_V_s": 0.959}}, "by_band_in_r²SCAN_for_equal_paths": {"about": "The bands near the Fermi level, upwards in energy, but for those with next to no part. Two that a screw axis sticks together on a face of the zone count as one.", "bands": [{"percent_of_the_conductivity": 0.0, "part_of_the_mean_Hall_coefficient_1e-10_m3_C": 0.05}, {"percent_of_the_conductivity": 11.5, "part_of_the_mean_Hall_coefficient_1e-10_m3_C": 7.63}, {"percent_of_the_conductivity": 35.2, "part_of_the_mean_Hall_coefficient_1e-10_m3_C": 7.93}, {"percent_of_the_conductivity": 53.2, "part_of_the_mean_Hall_coefficient_1e-10_m3_C": -18.3}, {"percent_of_the_conductivity": 0.0, "part_of_the_mean_Hall_coefficient_1e-10_m3_C": -0.012}]}, "magnetoresistance": {"about": "The rise of the resistivity in a field, in % and to no finer than 0.001, for equal paths. It depends only on the field times the path. A mean is over fields and currents along x, y and z. These values have no lab check.", "transverse_mean": {"r²SCAN": {"100 T nm": 3.8, "1000 T nm": 97.0}, "PBEsol": {"100 T nm": 4.6, "1000 T nm": 100.0}, "LAK": {"100 T nm": 3.7, "1000 T nm": 99.0}, "HSE06": {"100 T nm": 3.8, "1000 T nm": 98.0}, "r²SCAN with spin–orbit coupling": {"100 T nm": 3.1, "1000 T nm": 93.0}}, "longitudinal_mean": {"r²SCAN": {"100 T nm": 1.8, "1000 T nm": 30.0}, "PBEsol": {"100 T nm": 2.2, "1000 T nm": 32.0}, "LAK": {"100 T nm": 1.8, "1000 T nm": 29.0}, "HSE06": {"100 T nm": 1.8, "1000 T nm": 29.0}, "r²SCAN with spin–orbit coupling": {"100 T nm": 1.3, "1000 T nm": 26.0}}, "in_r²SCAN_at_100_T_nm": {"field along x": {"current along x": 1.9, "current along y": 3.6, "current along z": 4.2}, "field along y": {"current along x": 3.3, "current along y": 1.6, "current along z": 3.2}, "field along z": {"current along x": 3.9, "current along y": 4.3, "current along z": 2.0}}}, "Fermi_surface": {"r²SCAN": {"rho_lambda_1e-16_ohm_m2": {"xx": 51.8, "xz": -2.25, "yy": 32.8, "zx": -2.25, "zz": 44.9, "mean": 41.6}, "mean_speed_1e5_m_s": 7.14, "ballistic_conductance_1e15_S_m2": {"(001)": 0.17, "(100)": 0.165, "(010)": 0.209, "(110)": 0.201, "(101)": 0.173, "(011)": 0.201, "(111)": 0.195}}, "PBEsol": {"rho_lambda_1e-16_ohm_m2": {"xx": 46.5, "xz": -2.65, "yy": 30.8, "zx": -2.65, "zz": 41.0, "mean": 38.2}, "mean_speed_1e5_m_s": 6.52, "ballistic_conductance_1e15_S_m2": {"(001)": 0.187, "(100)": 0.184, "(010)": 0.226, "(110)": 0.218, "(101)": 0.191, "(011)": 0.216, "(111)": 0.21}}, "LAK": {"rho_lambda_1e-16_ohm_m2": {"xx": 55.6, "xz": -2.2, "yy": 34.0, "zx": -2.2, "zz": 48.3, "mean": 44.0}, "mean_speed_1e5_m_s": 7.21, "ballistic_conductance_1e15_S_m2": {"(001)": 0.158, "(100)": 0.154, "(010)": 0.199, "(110)": 0.192, "(101)": 0.161, "(011)": 0.192, "(111)": 0.185}}, "HSE06": {"rho_lambda_1e-16_ohm_m2": {"xx": 53.6, "xz": -3.47, "yy": 33.9, "zx": -3.47, "zz": 49.3, "mean": 43.7}, "mean_speed_1e5_m_s": 7.78, "ballistic_conductance_1e15_S_m2": {"(001)": 0.157, "(100)": 0.159, "(010)": 0.201, "(110)": 0.194, "(101)": 0.163, "(011)": 0.193, "(111)": 0.187}}, "r²SCAN with spin–orbit coupling": {"rho_lambda_1e-16_ohm_m2": {"xx": 54.9, "xz": -2.71, "yy": 36.7, "zx": -2.71, "zz": 48.5, "mean": 45.3}, "mean_speed_1e5_m_s": 6.53, "ballistic_conductance_1e15_S_m2": {"(001)": 0.156, "(100)": 0.153, "(010)": 0.188, "(110)": 0.182, "(101)": 0.161, "(011)": 0.183, "(111)": 0.178}}}, "at_0_K": {"Hall_coefficient_1e-10_m3_C": {"r²SCAN": {"equal_mean_free_paths": {"xx": 8.43, "xz": 6.01, "yy": -16.7, "zx": 7.28, "zz": 2.67, "mean": -1.85}, "equal_relaxation_times": {"xx": 9.08, "xz": 6.02, "yy": -16.1, "zx": 9.24, "zz": -1.38, "mean": -2.79}}, "LAK": {"equal_mean_free_paths": {"xx": 10.9, "xz": 7.7, "yy": -18.6, "zx": 9.22, "zz": 4.34, "mean": -1.13}, "equal_relaxation_times": {"xx": 13.5, "xz": 8.78, "yy": -15.8, "zx": 13.0, "zz": 1.5, "mean": -0.252}}, "HSE06": {"equal_mean_free_paths": {"xx": 11.6, "xz": 8.21, "yy": -17.6, "zx": 9.42, "zz": 5.71, "mean": -0.086}, "equal_relaxation_times": {"xx": 13.4, "xz": 8.68, "yy": -15.9, "zx": 12.4, "zz": 1.31, "mean": -0.382}}, "r²SCAN with spin–orbit coupling": {"equal_mean_free_paths": {"xx": 7.54, "xz": 7.4, "yy": -18.0, "zx": 8.76, "zz": 0.681, "mean": -3.25}, "equal_relaxation_times": {"xx": 4.88, "xz": 5.19, "yy": -23.8, "zx": 8.72, "zz": -7.31, "mean": -8.75}}}, "largest_change_of_a_component_with_finer_meshes_and_sheets_in_r²SCAN": {"equal_mean_free_paths": {"1e-10_m3_C": 0.027, "percent_of_the_largest_component": 0.2}, "equal_relaxation_times": {"1e-10_m3_C": 0.028, "percent_of_the_largest_component": 0.2}}}, "copper_calculated_likewise": {"Hall_coefficient_at_295_K_1e-10_m3_C": {"with_the_phonons'_scattering": {"r²SCAN": -0.399, "PBEsol": -0.389, "RPBE": -0.477}, "equal_mean_free_paths": {"r²SCAN": -0.357, "PBEsol": -0.358, "LAK": -0.35, "HSE06": -0.375}, "equal_relaxation_times": {"r²SCAN": -0.452, "PBEsol": -0.453, "LAK": -0.444, "HSE06": -0.472}}, "transverse_magnetoresistance_at_100_T_nm_percent": {"r²SCAN": 0.027, "PBEsol": 0.027, "LAK": 0.027, "HSE06": 0.028}}, "structure_in_r²SCAN": {"conventional_cell": {"lengths_A": [12.8432, 4.9595, 10.0845], "angles_deg": [90.0, 118.07, 90.0]}, "primitive_vectors_A": [[6.4216, -2.4797, 0.0], [6.4216, 2.4797, 0.0], [-4.7452, 0.0, 8.8983]], "fractional_sites": [["Sr", 0.1748, 0.1748, 0.2159], ["Sr", 0.8252, 0.8252, 0.7841], ["Hg", 0.1555, 0.1555, 0.8569], ["Hg", 0.8445, 0.8445, 0.1431], ["Hg", 0.3914, 0.3914, 0.5917], ["Hg", 0.6086, 0.6086, 0.4083], ["Sn", 0.1253, 0.1253, 0.5567], ["Sn", 0.8747, 0.8747, 0.4433], ["Sn", 0.438, 0.438, 0.0902], ["Sn", 0.562, 0.562, 0.9098]]}, "notes_on_the_results": {"doubts": ["For a field along at least one axis, the Hall coefficient's sign depends on the scattering.", "In r²SCAN its bands' parts of the mean Hall coefficient for equal paths nearly cancel, so unequal scattering could change even its sign."]}, "run_times": ["r²SCAN relaxation of the crystal, with a search for lower electronic states, in our DFT code (10 atoms): 258 s on 32 vCPUs (AMD EPYC).", "r²SCAN Fermi sheets at 295 K, with their orbits in a magnetic field, in our DFT code, in which at least one calculation stopped for want of memory: 518 s on 16 vCPUs (Intel Xeon).", "r²SCAN Fermi sheets at 295 K, with their orbits in a magnetic field, in our DFT code (10 atoms): 73 s on 16 vCPUs (AMD EPYC).", "r²SCAN Fermi sheets at 0 K, with their orbits in a magnetic field, in our DFT code, 2 runs (10 atoms): 109 to 285 s each on 16 vCPUs (AMD EPYC 9755, Intel Xeon).", "PBEsol Fermi sheets at 295 K, with their orbits in a magnetic field, in our DFT code, in which at least one calculation stopped for want of memory: 286 s on 16 vCPUs (AMD EPYC 9755).", "PBEsol Fermi sheets at 295 K, with their orbits in a magnetic field, in our DFT code (10 atoms): 62 s on 16 vCPUs (AMD EPYC).", "LAK Fermi sheets at 295 K, with their orbits in a magnetic field, in our DFT code, in which at least one calculation stopped for want of memory: 256 s on 16 vCPUs (Intel Xeon).", "LAK Fermi sheets at 295 K, with their orbits in a magnetic field, in our DFT code (10 atoms): 136 s on 16 vCPUs (AMD EPYC 9755).", "LAK Fermi sheets at 0 K, with their orbits in a magnetic field, in our DFT code (10 atoms): 75 s on 16 vCPUs (AMD EPYC).", "HSE06 Fermi sheets at 295 K, with their orbits in a magnetic field, in our DFT code, in which at least one calculation stopped for want of memory: 484 s on 16 vCPUs (AMD EPYC).", "HSE06 Fermi sheets at 295 K, with their orbits in a magnetic field, in our DFT code (10 atoms): 176 s on 16 vCPUs (AMD EPYC 9755).", "HSE06 Fermi sheets at 0 K, with their orbits in a magnetic field, in our DFT code (10 atoms): 288 s on 16 vCPUs (Intel Xeon).", "r²SCAN with spin–orbit coupling Fermi sheets at 295 K, with their orbits in a magnetic field, in our DFT code (10 atoms): 851 s on 16 vCPUs (Intel Xeon).", "r²SCAN with spin–orbit coupling Fermi sheets at 0 K, with their orbits in a magnetic field, in our DFT code (10 atoms): 383 s on 16 vCPUs (Intel Xeon).", "r²SCAN Fermi sheets at 295 K, for the sum over their triangles, in our DFT code (10 atoms): 102 s on 16 vCPUs (Intel Xeon).", "PBEsol Fermi sheets at 295 K, for the sum over their triangles, in our DFT code (10 atoms): 49 s on 16 vCPUs (AMD EPYC).", "LAK Fermi sheets at 295 K, for the sum over their triangles, in our DFT code (10 atoms): 117 s on 16 vCPUs (Intel Xeon).", "HSE06 Fermi sheets at 295 K, for the sum over their triangles, in our DFT code (10 atoms): 406 s on 16 vCPUs (AMD EPYC)."]}